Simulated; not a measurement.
{"formula": "Ga2O3", "space_group": "C2/m", "property": "an insulator's gap by self-consistent GW, the same whatever the starting functional", "method": {"name": "QSGW, starting from the crystal as relaxed in r²SCAN", "program": "VASP 6.6.1; our DFT code", "as_run": ["QSGW, by VASP on top of our DFT code's G₀W₀, on the structure that r²SCAN relaxed in our DFT code, without spin–orbit coupling or phonons. Starting from HSE06, the levels and orbitals are iterated in both G and the screening."], "by_quantity": ["band gap, least direct gap: QSGW"], "in_general": "Quasiparticle self-consistent GW iterates the levels and orbitals until they reproduce themselves, so it doesn't depend on the starting functional. Its screening lacks the attraction between electrons and holes and is too weak, so its gaps were 0.55 eV wider than measured ones on average over 154 crystals (Großmann and colleagues, 2025). Spin–orbit coupling and phonons, which both narrow gaps, are left out. Our DFT code calculates the first step and VASP the further cycles. Our own scripts extrapolate the first step in plane waves and k-points, add the cycles' change, corrected for their coarse mesh, and interpolate onto denser bands."}, "notes": ["QSGW, by VASP on top of our DFT code's G₀W₀, on the structure that r²SCAN relaxed in our DFT code, without spin–orbit coupling or phonons. Starting from HSE06, the levels and orbitals are iterated in both G and the screening."], "structure": {"cell": {"a": 12.257, "b": 3.039, "c": 5.808, "beta": 103.8}, "sites": [["Ga", "4i", 0.0905, 0, 0.2948], ["Ga", "4i", 0.3413, 0, 0.1855], ["O", "4i", 0.1642, 0, 0.6091], ["O", "4i", 0.1733, 0, 0.0635], ["O", "4i", 0.4963, 0, 0.7562]], "relaxed_in": "r²SCAN", "starting_structure": "a measured one from the Crystallography Open Database"}, "values": {"band_gap_by_QSGW_in_eV": 6.34, "least_direct_gap_by_QSGW_in_eV": 6.37}, "notes_on_the_results": {"notes": ["Band gap by QSGW: 6.34 eV, indirect, from a point near k = (1, 0.1, −0.5) to Γ. The least direct gap is 6.37 eV, at Γ. Other k-points, in another valley or along a flat band, lie so near an edge in energy that whether the gap is direct is too close to tell. Here k is in the reciprocal axes of the conventional cell.", "Between the two edge states HSE06 gives a gap of 4.18 eV, one step of GW from it gives 5.41 and QSGW gives 6.34."], "on_the_method": {"caveats": ["The numerical error is about ±0.12 eV, its largest part from the first step's extrapolations."], "uncertainty_of_the_calculation": {"band gap": "0.12 eV"}}}, "run_times": {"this_calculation": ["Our DFT code, G₀W₀@HSE06 quasiparticle energies with their ground state (10 atoms, 30 k-points, 283 bands, 100 eV screening cutoff): 12 min on 4 vCPUs (Intel Xeon).", "Our DFT code, G₀W₀@HSE06 quasiparticle energies with their ground state (10 atoms, 72 k-points, 283 bands, 100 eV screening cutoff): 7.5 min on 16 vCPUs (Intel Xeon).", "Our DFT code, G₀W₀@r²SCAN quasiparticle energies with their ground state, 4 runs (10 atoms, 6 k-points): from 10 s (283 bands, 100 eV screening cutoff) to 3.0 min (1,060 bands, 260 eV screening cutoff) on 4 vCPUs, summing to 7.0 min.", "Our DFT code, r²SCAN single point with band energies (10 atoms, 96 k-points, bands at 28 k-points): 8 s on 4 vCPUs (Intel Xeon)."]}}